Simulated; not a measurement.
{"formula": "In4Se3", "space_group": "Pnnm", "property": "relaxed structure and ground state", "method": {"name": "r²SCAN", "program": "dft", "in_general": "The crystal is relaxed with density functional theory in a plane-wave PAW code, using r²SCAN, a meta-GGA functional, with spin. DFT starts from a learned potential's guess (PET-MAD or PET-OMat) where that lies near the starting structure, and from the starting structure too where the guess goes far. A few collinear magnetic orders are tried wherever a moment survives, and the relaxation keeps the starting symmetry unless such an order lowers it. All this is at 0 K, for perfectly ordered crystals, without zero-point energy, spin–orbit coupling, a Hubbard U or long-range dispersion forces."}, "structure": {"cell": {"a": 12.475, "b": 15.627, "c": 4.109}, "sites": [["In", "4g", 0.0274, 0.1889, 0], ["In", "4g", 0.1084, 0.4261, 0], ["In", "4g", 0.1442, 0.0373, 0], ["In", "4g", 0.16, 0.7112, 0], ["Se", "4g", 0.3442, 0.4308, 0], ["Se", "4g", 0.3478, 0.0995, 0], ["Se", "4g", 0.3592, 0.7716, 0]], "relaxed_in": "r²SCAN", "starting_structure": "a calculated one from the Materials Project", "before_relaxation": {"space_group": "Pnnm", "cell": {"a": 12.485, "b": 15.579, "c": 4.115}, "sites": [["In", "4g", 0.0263, 0.188, 0], ["In", "4g", 0.1069, 0.4247, 0], ["In", "4g", 0.1439, 0.0361, 0], ["In", "4g", 0.1603, 0.7108, 0], ["Se", "4g", 0.343, 0.4293, 0], ["Se", "4g", 0.3472, 0.0988, 0], ["Se", "4g", 0.3599, 0.7705, 0]]}}, "values": {"volume_Å3_per_atom": 28.61, "density_g_per_cm3": 5.77, "formation_energy_eV_per_atom": -0.566, "cohesive_energy_eV_per_atom": 3.02, "band_gap_eV": 0.51, "least_direct_gap_eV": 0.51, "magnetic_order": "none"}, "notes_on_the_results": {"notes": ["Relaxed In₄Se₃: space group Pnnm, 28 atoms in the primitive cell, 28.61 Å³ per atom, 5.77 g/cm³", "Neighbours: In1 has 2 In at 2.78 and 2.81 Å and 2 Se at 2.81 Å [2 more Se at 3.60 Å]. In2 has 5 Se (1 at 2.94, 2 at 3.20 and 2 at 3.44 Å) and 1 In at 3.56 Å [2 more Se at 3.87 Å]. In3 and In4 have 3 Se at 2.65 to 2.72 Å and 1 In at 2.78 to 2.81 Å [InSe₃, with angles of 99, 100, 102 and 105°]. Se1 has 3 In (2 at 2.65 and 1 at 2.94 Å). Se2 has 5 In (2 at 2.70, 1 at 2.72 and 2 at 3.44 Å). Se3 has 5 In (1 at 2.66, 2 at 2.81 and 2 at 3.20 Å).", "Formation energy: −0.566 eV per atom, from tetragonal In (space group I4/mmm) and trigonal Se (space group P3_121).", "Magnetism: no moments survive from a start with parallel spins.", "Band gap (r²SCAN): 0.51 eV, direct, at Γ."]}, "run_times": {"this_calculation": ["r²SCAN single point (28 atoms, 12 k-points, spin-polarised): 45 s on 4 vCPUs (Intel Xeon 6975P-C).", "r²SCAN relaxation, 2 runs (28 atoms): 96 s (24 k-points, 8 steps) and 97 s (60 k-points, 2 steps) on 4 vCPUs (Intel Xeon).", "r²SCAN single point with band energies, 2 runs (28 atoms, 32 k-points): 33 s (bands at 4 k-points) and 88 s (bands at 70 k-points) on 4 vCPUs (Intel Xeon 6975P-C).", "Together these used 24 vCPU-minutes."]}}